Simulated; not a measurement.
{"material": "amorphous SiO₂/largely crystalline HfO₂ with an oxide layer of 50% Al and 50% Mg", "family": "dipole layers between amorphous silica and largely crystalline hafnia", "design": {"dopant": "Al", "codopant": "Mg", "share": 50}, "added_cations_1e14_per_cm2": {"Al": 3.63, "Mg": 3.63}, "method": "Learned potentials made this structure. NEP89 quenched the two films, and PET-MAD relaxed them, and then, with every mass set to 25 u, melted the middle of the stack at 5000 K, held it at 3200 K for 4.5 ps, cooled it to 1400 K in 9 ps and then to 100 K, and relaxed it. r²SCAN at 500 eV (PAW, Γ point, dipole correction) then relaxed it for up to 12 steps, towards 0.12 eV/Å. Atoms tagged 0 stayed where the potentials put them, and those tagged 2 moved as one body. The undoped stacks' and crystalline oxides' values were calculated beforehand in the DFT code, with the same PAW files. A threshold shift is the vacuum step of a blank, which is the same stack with a layer of HfO₂, less this stack's.", "check_against_measurements": "This method missed its check: for six elements, differences between mean shifts were 0.32 V off, where 0.25 was allowed and predicting no change gives 0.44. That supports a large change's direction, and not its size. The other quantities are unchecked. Measured with Al alone, in other stacks: +40 mV for each 10¹⁴/cm² (Suarez-Segovia et al., IEEE Electron Device Letters), and +0.12 V for 0.56 nm of its oxide (Zheng et al., IEEE Transactions on Electron Devices, 2022).", "limits": "There is no silicon channel, gate metal or fixed charge, and the layer was put at the interface by hand. The potentials have no explicit long-range electrostatics. PET-MAD's energies favour large dipoles more than r²SCAN's do, so it probably exaggerates differences between layers. The slab's free faces can set its gap. The melt's height is fixed by an assumed volume for each oxide, which the added thickness mostly repeats.", "note": "This is one small glass. Its step scatters from glass to glass by 0.6 to 1.2 V, depending on the layer, so only the mean of many is a prediction. A state's shares are as the DFT code divides it among the atoms, and another division would give other shares.", "zero_of_the_shifts": "The blank only adds HfO₂ to HfO₂, which should shift nothing, yet its vacuum step lies 0.26 ± 0.05 V from that of the stack with no layer, for an unknown cause. So the zero of these shifts is unsure by about that much, and those from the blank were mostly more negative than the measured ones.", "threshold_shift_of_all_cells_V": {"mean": -0.264, "standard_error": 0.083, "cells": 128, "mean_from_the_stack_with_no_layer": 0.0}, "r2SCAN": {"vacuum_step_hafnia_less_silica_eV": -1.16, "slab_gap_eV": 3.92, "highest_filled_state_shares": {"O": 0.94, "Si": 0.0, "Hf": 0.02, "Mg": 0.02, "Al": 0.02}, "lowest_empty_state_shares": {"O": 0.43, "Si": 0.0, "Hf": 0.56, "Mg": 0.01, "Al": 0.0}, "threshold_shift_V": -0.768, "largest_force_left_eV_per_angstrom": 0.094, "dopants": {"Al": {"effective_coordination_number": 4.1, "oxygen_bond_angstrom": 1.785, "share_of_its_oxygens_on_Si": 0.47, "share_of_its_oxygens_on_Hf": 0.65}, "Mg": {"effective_coordination_number": 4.0, "oxygen_bond_angstrom": 2.003, "share_of_its_oxygens_on_Si": 0.53, "share_of_its_oxygens_on_Hf": 0.53}}, "Si_O_Si_bridges": 41, "oxygens_on_one_Si": 14, "O_O_bonds": 0}, "structure_from_the_learned_potentials": {"cell_angstrom": [10.5, 10.5, 28.0], "elements": "O O O O Si O O Si Si Si O O Si O O O O Si Si O O O O O Si Si O Si O O O O O Si Si Si O Si Si Si Si O O O O O O Si O O O O O O O O O O Si Si Si O O Si O O Si O O O Si O O O O O Hf O O Hf O O O O Hf O O O O O O O Hf O Hf O Hf O O Hf O O Hf Hf Hf Hf O Hf Hf O O Hf O O Hf O O O O O O Hf Hf O Hf O O O O O Hf Hf Hf O O Hf O Hf O O Hf O O O Mg O O O Al Mg O O Al Mg Al Mg O O O Al O O", "tags": "101101000001100010010001011001010111111110001101100101011110111010010001211112222122122111112211122211121112211212122121211121121212222212211222111111111111111111", "positions_angstrom": [[2.083, 5.75, 10.462], [8.428, 9.501, 7.342], [1.096, 2.708, 9.639], [8.047, 4.51, 11.651], [6.46, 1.243, 5.865], [10.133, 3.617, 14.563], [7.334, 5.438, 5.582], [0.918, 10.482, 6.379], [5.293, 10.36, 8.11], [8.407, 6.592, 6.04], [3.147, 2.494, 5.948], [4.429, 8.956, 16.593], [4.584, 7.794, 12.435], [2.041, 4.934, 5.918], [6.105, 4.55, 7.832], [6.341, 0.931, 7.458], [5.362, 10.303, 9.72], [0.314, 2.493, 8.192], [7.405, 8.448, 8.037], [2.233, 10.28, 9.908], [0.814, 1.424, 7.102], [8.409, 8.034, 5.21], [5.873, 8.886, 7.648], [4.628, 5.361, 9.936], [0.693, 5.272, 6.786], [6.805, 10.003, 10.425], [6.889, 9.844, 12.017], [3.574, 0.929, 5.993], [9.287, 2.164, 8.585], [5.052, 2.795, 9.785], [3.861, 0.274, 7.469], [3.87, 1.129, 11.568], [2.281, 0.068, 5.481], [0.954, 9.533, 9.225], [9.303, 7.474, 14.013], [9.408, 5.339, 11.512], [3.696, 3.858, 11.783], [0.89, 6.458, 9.595], [9.184, 1.159, 9.866], [9.299, 2.224, 14.822], [2.887, 10.3, 11.415], [7.872, 6.982, 7.532], [10.147, 10.115, 5.431], [5.003, 0.852, 5.195], [3.771, 8.943, 11.627], [0.927, 8.049, 9.842], [0.218, 3.897, 7.451], [4.626, 2.552, 11.36], [1.553, 2.374, 12.339], [9.927, 5.966, 6.015], [1.153, 6.205, 8.014], [5.885, 7.276, 11.73], [7.592, 0.254, 5.205], [1.746, 10.223, 12.528], [3.555, 4.084, 7.959], [7.648, 0.817, 10.047], [9.266, 6.661, 12.541], [5.353, 0.639, 14.798], [0.542, 2.845, 11.211], [6.264, 4.364, 6.2], [3.512, 5.357, 11.124], [10.114, 10.349, 9.645], [9.888, 5.989, 10.078], [4.898, 4.13, 8.872], [9.696, 1.921, 11.2], [6.743, 2.852, 5.75], [3.355, 4.049, 6.333], [0.135, 4.321, 11.756], [0.94, 9.397, 7.583], [4.732, 4.597, 5.645], [8.635, 9.6, 5.732], [7.485, 8.681, 9.678], [4.517, 9.458, 20.99], [7.262, 4.482, 14.39], [6.39, 3.318, 17.603], [7.247, 6.244, 16.96], [6.266, 4.611, 16.021], [7.286, 0.712, 22.749], [1.988, 9.457, 20.783], [0.746, 2.459, 22.372], [7.285, 7.714, 22.761], [9.812, 4.939, 16.907], [7.285, 4.207, 22.755], [4.842, 4.213, 22.798], [0.282, 10.059, 18.928], [4.842, 7.707, 22.8], [4.521, 2.461, 20.984], [8.313, 7.849, 19.187], [8.91, 2.173, 16.39], [8.729, 4.244, 19.108], [3.728, 3.866, 19.094], [0.612, 1.457, 18.54], [5.991, 2.459, 22.378], [9.764, 9.458, 20.992], [5.299, 2.257, 18.767], [1.82, 6.274, 16.635], [9.914, 3.109, 17.847], [4.844, 0.711, 22.8], [7.237, 5.967, 20.8], [5.989, 9.458, 22.381], [1.927, 4.671, 14.475], [3.384, 7.598, 19.125], [1.551, 2.694, 14.291], [0.74, 5.959, 22.374], [2.328, 2.581, 18.31], [7.534, 9.624, 18.556], [8.844, 0.502, 19.158], [3.403, 7.709, 21.269], [5.985, 5.96, 22.381], [1.089, 4.195, 18.831], [1.258, 3.114, 16.583], [8.65, 7.711, 21.283], [2.87, 1.34, 14.834], [7.235, 9.46, 20.796], [6.058, 7.874, 15.636], [4.52, 5.961, 20.981], [10.098, 4.213, 22.802], [5.016, 6.153, 15.617], [2.039, 7.712, 22.747], [3.326, 0.833, 19.198], [9.766, 5.962, 20.988], [1.889, 6.016, 18.661], [3.878, 9.439, 18.392], [4.043, 2.025, 17.191], [3.406, 4.21, 21.266], [3.68, 6.333, 12.476], [5.783, 0.207, 18.69], [1.992, 2.462, 20.783], [1.909, 9.388, 17.849], [2.039, 4.206, 22.74], [0.865, 8.153, 16.509], [3.408, 0.709, 21.266], [8.654, 4.211, 21.281], [10.099, 0.71, 22.801], [9.768, 2.463, 20.988], [0.744, 9.457, 22.373], [0.236, 7.044, 18.504], [8.656, 0.71, 21.278], [2.039, 0.707, 22.737], [7.133, 9.054, 16.773], [8.751, 6.073, 18.263], [1.99, 5.966, 20.788], [10.097, 7.707, 22.805], [7.241, 2.465, 20.794], [7.504, 7.954, 12.248], [9.906, 9.297, 17.354], [10.27, 6.791, 15.128], [8.089, 2.044, 13.741], [7.358, 3.541, 12.938], [3.683, 9.879, 14.871], [9.818, 8.954, 13.662], [5.967, 2.542, 12.305], [0.67, 10.04, 13.859], [3.737, 5.277, 14.391], [4.413, 1.953, 15.439], [6.547, 0.808, 13.329], [1.691, 9.206, 15.065], [0.013, 1.128, 14.459], [4.699, 3.632, 15.058], [0.596, 5.06, 15.63], [7.689, 7.65, 14.28], [4.771, 8.352, 13.972]]}, "structure_after_r2SCAN": {"cell_angstrom": [10.5, 10.5, 28.0], "elements": "O O O O Si O O Si Si Si O O Si O O O O Si Si O O O O O Si Si O Si O O O O O Si Si Si O Si Si Si Si O O O O O O Si O O O O O O O O O O Si Si Si O O Si O O Si O O O Si O O O O O Hf O O Hf O O O O Hf O O O O O O O Hf O Hf O Hf O O Hf O O Hf Hf Hf Hf O Hf Hf O O Hf O O Hf O O O O O O Hf Hf O Hf O O O O O Hf Hf Hf O O Hf O Hf O O Hf O O O Mg O O O Al Mg O O Al Mg Al Mg O O O Al O O", "tags": "101101000001100010010001011001010111111110001101100101011110111010010001211112222122122111112211122211121112211212122121211121121212222212211222111111111111111111", "positions_angstrom": [[2.029, 5.693, 10.438], [8.428, 9.501, 7.342], [1.117, 2.672, 9.62], [8.012, 4.331, 11.456], [6.46, 1.243, 5.865], [10.085, 3.4, 14.38], [7.334, 5.438, 5.582], [0.918, 10.482, 6.379], [5.293, 10.36, 8.11], [8.407, 6.592, 6.04], [3.147, 2.494, 5.948], [4.39, 8.652, 16.436], [4.546, 7.684, 12.306], [2.041, 4.934, 5.918], [6.105, 4.55, 7.832], [6.341, 0.931, 7.458], [5.365, 10.284, 9.715], [0.314, 2.493, 8.192], [7.405, 8.448, 8.037], [2.246, 10.204, 9.796], [0.814, 1.424, 7.102], [8.409, 8.034, 5.21], [5.873, 8.886, 7.648], [4.597, 5.336, 9.928], [0.693, 5.272, 6.786], [6.806, 9.975, 10.405], [6.87, 9.719, 11.972], [3.574, 0.929, 5.993], [9.287, 2.164, 8.585], [5.023, 2.757, 9.731], [3.861, 0.274, 7.469], [3.806, 1.048, 11.483], [2.281, 0.068, 5.481], [0.919, 9.482, 9.21], [9.208, 7.297, 13.807], [9.357, 5.187, 11.349], [3.661, 3.779, 11.727], [0.849, 6.417, 9.576], [9.18, 1.128, 9.84], [9.262, 2.003, 14.62], [2.844, 10.215, 11.316], [7.872, 6.982, 7.532], [10.147, 10.115, 5.431], [5.003, 0.852, 5.195], [3.732, 8.866, 11.554], [0.836, 8.004, 9.852], [0.218, 3.897, 7.451], [4.57, 2.462, 11.285], [1.563, 2.273, 12.284], [9.927, 5.966, 6.015], [1.153, 6.205, 8.014], [5.807, 7.168, 11.538], [7.592, 0.254, 5.205], [1.624, 10.105, 12.331], [3.555, 4.084, 7.959], [7.644, 0.789, 10.043], [9.182, 6.527, 12.327], [5.367, 0.404, 14.726], [0.554, 2.773, 11.185], [6.264, 4.364, 6.2], [3.456, 5.28, 11.08], [10.089, 10.308, 9.624], [9.852, 5.853, 9.936], [4.898, 4.13, 8.872], [9.703, 1.864, 11.176], [6.743, 2.852, 5.75], [3.355, 4.049, 6.333], [0.116, 4.251, 11.695], [0.94, 9.397, 7.583], [4.732, 4.597, 5.645], [8.635, 9.6, 5.732], [7.502, 8.648, 9.675], [4.407, 9.119, 20.741], [7.199, 4.267, 14.205], [6.304, 3.044, 17.398], [7.227, 5.965, 16.727], [6.196, 4.355, 15.831], [7.176, 0.373, 22.5], [1.878, 9.118, 20.534], [0.636, 2.12, 22.123], [7.175, 7.376, 22.512], [9.802, 4.643, 16.69], [7.175, 3.868, 22.506], [4.732, 3.874, 22.549], [0.182, 9.698, 18.693], [4.732, 7.368, 22.552], [4.411, 2.122, 20.736], [8.241, 7.54, 18.942], [8.833, 1.916, 16.17], [8.662, 3.935, 18.863], [3.642, 3.55, 18.876], [0.511, 1.102, 18.365], [5.881, 2.12, 22.129], [9.654, 9.119, 20.743], [5.247, 1.964, 18.565], [1.748, 6.027, 16.391], [9.864, 2.788, 17.645], [4.734, 0.372, 22.552], [7.127, 5.628, 20.551], [5.879, 9.119, 22.132], [1.857, 4.429, 14.342], [3.295, 7.255, 18.888], [1.544, 2.431, 14.262], [0.63, 5.62, 22.125], [2.25, 2.21, 18.128], [7.427, 9.315, 18.328], [8.741, 0.165, 18.912], [3.292, 7.37, 21.02], [5.875, 5.621, 22.132], [1.023, 3.86, 18.583], [1.209, 2.628, 16.407], [8.54, 7.372, 21.034], [2.876, 1.036, 14.645], [7.125, 9.121, 20.547], [6.026, 7.607, 15.435], [4.41, 5.622, 20.732], [9.988, 3.874, 22.554], [4.951, 5.898, 15.452], [1.929, 7.373, 22.498], [3.221, 0.484, 18.974], [9.656, 5.624, 20.739], [1.826, 5.682, 18.403], [3.795, 9.116, 18.209], [3.981, 1.713, 17.017], [3.296, 3.871, 21.017], [3.622, 6.25, 12.419], [5.695, -0.096, 18.492], [1.882, 2.122, 20.534], [1.846, 9.097, 17.622], [1.929, 3.867, 22.492], [0.848, 7.889, 16.265], [3.297, 0.37, 21.018], [8.543, 3.872, 21.032], [9.989, 0.372, 22.552], [9.658, 2.124, 20.74], [0.634, 9.118, 22.124], [0.191, 6.757, 18.292], [8.546, 0.371, 21.029], [1.929, 0.368, 22.488], [7.106, 8.799, 16.525], [8.721, 5.77, 18.033], [1.879, 5.626, 20.539], [9.986, 7.368, 22.556], [7.131, 2.126, 20.545], [7.468, 7.803, 11.978], [9.858, 8.981, 17.084], [10.17, 6.553, 14.887], [8.069, 1.854, 13.529], [7.343, 3.349, 12.748], [3.68, 9.64, 14.756], [9.765, 8.765, 13.512], [5.913, 2.387, 12.209], [0.63, 9.833, 13.693], [3.656, 5.053, 14.248], [4.384, 1.696, 15.292], [6.516, 0.644, 13.263], [1.681, 8.949, 14.835], [-0.024, 0.908, 14.293], [4.603, 3.379, 14.904], [0.424, 4.896, 15.306], [7.607, 7.441, 14.052], [4.78, 8.192, 13.839]]}, "run_times": ["melt and quench of 2 cells with the learned potential PET-MAD, 64 runs (162 atoms): 2,383 to 5,736 s each on 4 vCPUs (AMD EPYC, Intel Xeon).", "r²SCAN relaxation, 128 runs (162 atoms): 90 to 1,083 s each on 16 vCPUs (AMD EPYC, Intel Xeon).", "HSE06 single point, 4 runs (162 atoms): 473 to 665 s each on 16 vCPUs (AMD EPYC, Intel Xeon)."]}